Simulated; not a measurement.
{"title": "Selective deposition: a molecule's loss from a full layer of MeSO₃H [methanesulfonic acid] on amorphous Al₂O₃ with 7.2 OH per nm², by H₂ [hydrogen]", "notation": "A star marks what is bound to the surface. Where an atom or a bond is called the face's, it may be the layer's.", "scope": "Only a few sorts of loss were searched, and “the by-product” is whatever leaves the layer. No other isomer of what leaves was searched.", "series": [{"series": "Selective deposition: a molecule's loss from a layer of MeSO₃H [methanesulfonic acid] on each surface, by H₂ [hydrogen]", "what_changes": "the surface"}, {"series": "Selective deposition: a molecule's loss from a layer of each inhibitor on amorphous Al₂O₃ with 7.2 OH per nm², by H₂ [hydrogen]", "what_changes": "the inhibitor"}, {"series": "Selective deposition: a molecule's loss from a layer of MeSO₃H [methanesulfonic acid] on amorphous Al₂O₃ with 7.2 OH per nm², by each co-reactant", "what_changes": "the co-reactant"}], "method": {"slab": "The slab was cut from a glass that the learned potential PET-MAD-S 1.6 quenched from the melt, and that r²SCAN+rVV10 relaxed to zero stress. Its lower part is held, and carries three split water molecules. That potential placed the water, and annealed the slab, and r²SCAN+rVV10 then chose among several forms. It carries a layer of CH₃SO₃ from MeSO₃H, held by O–Al bonds, in place of some of the face's OH (MeSO₃H + OH* → CH₃SO₃* + H₂O), with 4 in the cell, or 3.6 per nm². Learned potentials proposed that packing, and it's full by our own criterion. For each sort of loss up to three molecules were tried, from the half that the potential finds better held (or the nearest pairs, for a disulfide), and the easiest is given. A weaker one may go sooner, and the last ones later. For this record DFT relaxed all but the 52 held atoms of the slab's 135 (Al₃₆C₄H₂₂S₄O₆₉), in a periodic cell of 10.36 by 10.70 Å at 90° (1.11 nm²) that is 30 Å high.", "dft": "Plane-wave PAW DFT, with a cutoff of 540 eV (around which the plane waves fade out), the Γ point alone, Gaussian smearing of 0.01 eV and a dipole correction. Each gas is one molecule in a box, at the same cutoff. Structures were converged on r²SCAN+rVV10's own forces, to 0.03 eV/Å unless a doubt says otherwise, by our optimiser, in which a learned potential only chooses the next point. Each energy is then a single point with a search for lower electronic states, magnetic ones included. The values in HSE06-D3(BJ), optB88-vdW, rev-vdW-DF2 and ωB97M-V are such single points on r²SCAN+rVV10's structures, and not those methods' own minima or saddles.", "search_for_poses": "The bound state is the lowest unreacted one that the searches for reactions met, so only places near the reacting sites were tried.", "search_for_reactions": "The sorts of reaction were chosen by rule, from the molecule's groups and the face's sites. Each was searched with the potential PET-MAD (PET-MAD-S 1.6, learned from r²SCAN without spin), with D3(BJ) added, from many docked starts at a few sites of each kind, by climbing from half-made bonds and by driving them. DFT followed the likeliest paths of the likeliest sorts, going by their tops and by how firmly their products are held. A product is its own path's, and a lower one may lie at another site. A saddle has a negative curvature in DFT, and was followed down on both sides. No barrier was searched for between the gas, the bound state and a path's own start. A lower path, or another reaction altogether, may exist.", "warnings": "The optimiser's points go through the program's interface for dynamics, which can warn of a trajectory's energy whenever the search jumps to an unrelated structure. A real change of electronic state at a given structure shows against its single point, and is then listed as a doubt.", "states": "All of these are r²SCAN+rVV10's, unless a key names another method. An atom's number is its place in the cell, and a bonded neighbour is any atom within about 1.3 times the sum of the covalent radii, which at a saddle can be a mere contact. Energies count from the surface before the step, with any arriving gas far away. An imaginary wavenumber is from DFT's curvature along a direction that the optimiser's model gave, so its size is a lower limit. A slab's gap and edges are those of the whole thin slab at its k-points, surface states and underside included, so they aren't the material's own. Where a molecule has no bound empty level, its LUMO is a state of its box. The dipole is the whole cell's, and is positive where its positive end is on top. Lists of vibrations hold the other atoms still, and so can give a smaller imaginary one. Positions are those of the molecule and the atoms that hold it, with the vacuum along +z."}, "known_errors": ["This method's transition states missed our check against measurements: r²SCAN+rVV10 put 18 of 19, mostly of small molecules on silicon and metals, lower against the gas than experiments do, and was off by 0.38 eV on average (76% of their mean size, or 3.7 decades in a rate at 250 °C), and rev-vdW-DF2 by 0.30 eV (59%). A second check judged r²SCAN+rVV10's mean errors by pass marks that we fixed beforehand. Its measurements are mostly of small molecules, and its desorptions mostly of weakly bound ones, near 200 K. The 55 free-energy barriers to desorption from metals were 22% off, mostly too high, which passes, but is no better than guessing one value for all (rev-vdW-DF2 was 30% off, mostly too low, and misses). Without Au and Ag r²SCAN+rVV10's error is 32%, which would miss. The 31 on bare oxides and graphite were 18% off, which passes (rev-vdW-DF2 was 29% off, and misses). The 20 prefactors of desorption were 1.5 decades off, mostly too high, which only just passes, but is no better than guessing one value for all. The 16 free-energy barriers to a first reaction on metals were 26% off, mostly too low, which misses (rev-vdW-DF2 was 26% off, mostly too low, and misses). The 14 free-energy barriers to a layer's decomposition on metals were 51% off, mostly too high, which misses, and is no better than guessing one value for all (rev-vdW-DF2 was 50% off, and misses). The worst was four times too high, in a perfect layer that left its fragments no free site, and 3 more layers gave no value. The 10 chances that a precursor reacts at a collision were 4.2 decades off, too high in 8, which misses, and is no better than guessing one value for all (rev-vdW-DF2 was 4.0 decades off, too high in 8, and misses). About half of those references are our estimates from the dose that saturates a face, whereas the calculation is for its best site. The 12 chances that H₂ or CH₄ reacts at a collision with a metal were 1.6 decades off, too high in 12, which passes (rev-vdW-DF2 was 1.0 decades off, too high in 10, and passes). The 43 full layers' densities were 27% off, which misses. On metals the outcome was right for 42 of 43 molecules that react on heating, and 18 of 27 that leave whole, which misses. Another 5 of its slowest cases hadn't ended. No rate was checked for a precursor of Mo, Ru or Hf, on a native oxide, or for any precursor on a layer.", "Outside the rates, energies are electronic ones, extrapolated to no smearing, with no zero-point, thermal or entropy terms and no spin–orbit coupling. They hold for this slab and coverage, and the slab's size wasn't varied for this case.", "The layer is one small, perfect patch, and its neighbours' rearranging adds noise to every energy. A molecule beside a gap, a step or an earlier loss may go much sooner. One that has made further bonds to the face or to its neighbours, which this layer leaves out, may go much later.", "These are calculated steps on ideal slabs, and no forecast of whether or where a film grows, even where the methods agree. A rule that we built on such steps called 22 of 50 published cases of selective deposition rightly (44%), where always saying “no selectivity” gets 25.", "The Al₂O₃ slab isn't in its lowest form. The values here count from the slab as it was prepared, unless they say otherwise."], "doubts": ["This is one patch of 1.1 nm² of one glass, whose sites differ from each other and from other patches'.", "Some of these results are doubtful; see the notes after them."], "binding": {"reference": "The binding counts from another form of the surface, 0.04 eV below the prepared one in r²SCAN+rVV10, which was met in this search, so that the surface's own rearrangement isn't taken for binding. “The surface alone” below is that form, whose levels and dipole can differ from the prepared one's.", "value": {"quantity": "adsorption energy, which is negative where it binds. With its sign turned it's the barrier to desorption, if none lies in the way of adsorption", "eV": {"r²SCAN+rVV10": -0.06, "HSE06-D3(BJ)": -0.09, "optB88-vdW": -0.1, "rev-vdW-DF2": -0.08, "ωB97M-V": -0.09}, "agreement": "The slab's 5 methods with dispersion agree on the sign, and span 0.04 eV, about a value near zero."}, "held_by": "no bond or hydrogen bond, going by distances", "shortest_distances_Å": {"its H to the face's O": 2.76}, "states": {"the surface alone": {"bonded_neighbours_Å": {"O123": "S121 1.44", "O130": "S129 1.42"}, "bader_charges_e": {"O123": -1.39, "O130": -1.36}, "gap_eV": {"r²SCAN+rVV10": 4.46, "HSE06-D3(BJ)": 5.54}, "band_edges_from_the_vacuum_eV": {"r²SCAN+rVV10": {"highest_filled": -7.17, "lowest_empty": -2.7}, "HSE06-D3(BJ)": {"highest_filled": -8.04, "lowest_empty": -2.5}}, "dipole_e_Å": -0.61}, "the free molecule": {"bonded_neighbours_Å": {"H136": "H137 0.74", "H137": "H136 0.74"}, "bader_charges_e": {"H136": 0.0, "H137": 0.0}, "homo_lumo_gap_eV": {"r²SCAN+rVV10": 10.91, "HSE06-D3(BJ)": 11.49}}, "the bound molecule": {"bonded_neighbours_Å": {"O123": "S121 1.44", "O130": "S129 1.42", "H136": "H137 0.74", "H137": "H136 0.74"}, "bader_charges_e": {"O123": -1.39, "O130": -1.36, "H136": -0.01, "H137": 0.01, "sum over the atoms from the gas": 0.0}, "gap_eV": {"r²SCAN+rVV10": 4.47, "HSE06-D3(BJ)": 5.54}, "dipole_e_Å": -0.62}}, "vibrations": {"method": "r²SCAN+rVV10, harmonic, with imaginary wavenumbers written as negative", "moving_atoms": "H2", "zero_point_energy_less_the_reactants_eV": 0.06, "wavenumbers_per_cm": [4383, 346, 194, 183, 119, 94]}, "positions_Å": "S121 9.46 9.31 17.98; O123 9.31 7.94 18.41; S129 3.95 10.08 16.52; O130 5.17 9.98 17.24; H136 6.20 8.44 19.37; H137 6.75 7.94 19.43"}, "reactions": [{"sort": "the group's replacement by the co-reactant", "equation": "CH₃O₃S* + H₂ → MeSO₃H + H*", "reacting_bonds": {"where_the_path's_search_began": "at an Al atom bonded to five O, for the first molecule that was tried", "bonds_to_form": ["H137–O107", "H136–Al75"], "bonds_to_break": ["H136–H137"], "bonds_free_to_break_or_stay": ["O108–Al75"]}, "outcome": "One saddle was found on the path.", "doubts": ["Some of these results are doubtful; see the notes after them."], "reference": "Its energies count from another form of the surface, 0.04 eV below the prepared one in r²SCAN+rVV10.", "values": [{"quantity": "barrier, from the bound molecule to the highest saddle", "eV": {"r²SCAN+rVV10": 2.12, "HSE06-D3(BJ)": 2.18, "optB88-vdW": 2.15, "rev-vdW-DF2": 2.09, "ωB97M-V": 2.21}, "agreement": "The slab's 5 methods with dispersion span 0.12 eV, or 6% of r²SCAN+rVV10's value."}, {"quantity": "energy of the highest saddle, from the reactants apart", "eV": {"r²SCAN+rVV10": 2.06, "HSE06-D3(BJ)": 2.08, "optB88-vdW": 2.05, "rev-vdW-DF2": 2.01, "ωB97M-V": 2.13}, "agreement": "The slab's 5 methods with dispersion agree on the sign, and span 0.12 eV, or 6% of r²SCAN+rVV10's value."}, {"quantity": "reaction energy with all the products on the surface, from the reactants apart", "eV": {"r²SCAN+rVV10": 1.47, "HSE06-D3(BJ)": 1.41, "optB88-vdW": 1.47, "rev-vdW-DF2": 1.45, "ωB97M-V": 1.49}, "agreement": "The slab's 5 methods with dispersion agree on the sign, and span 0.08 eV, or 5% of r²SCAN+rVV10's value."}, {"quantity": "reaction energy with the by-product in the gas, from the reactants apart", "eV": {"r²SCAN+rVV10": 2.71, "HSE06-D3(BJ)": 2.75, "optB88-vdW": 2.76, "rev-vdW-DF2": 2.52, "ωB97M-V": 2.76}, "agreement": "The slab's 5 methods with dispersion agree on the sign, and span 0.24 eV, or 9% of r²SCAN+rVV10's value."}, {"quantity": "desorption energy of the by-product, which includes the surface's relaxation afterwards, with no barrier searched for", "eV": {"r²SCAN+rVV10": 1.24, "HSE06-D3(BJ)": 1.33, "optB88-vdW": 1.28, "rev-vdW-DF2": 1.07, "ωB97M-V": 1.27}, "agreement": "The slab's 5 methods with dispersion agree on the sign, and span 0.26 eV, or 21% of r²SCAN+rVV10's value."}], "states": [{"state": "the path's start", "is": "a minimum", "energy_eV": 0.19, "lengths_Å": {"H137–O107": 2.58, "H136–Al75": 5.62, "H136–H137": 0.74, "O108–Al75": 1.8}}, {"state": "the saddle", "is": "a saddle", "energy_eV": 2.06, "lengths_Å": {"H137–O107": 1.19, "H136–Al75": 1.7, "H136–H137": 0.99, "O108–Al75": 2.56}, "angles_deg": {"H136–H137–O107": 172, "H137–H136–Al75": 127, "O108–Al75–H136": 70}, "imaginary_wavenumber_per_cm": 257, "bonded_neighbours_Å": {"Al75": "H136 1.70, O89 1.79, O79 1.88, O77 1.92, O99 1.94", "O107": "H137 1.19, S105 1.52", "O108": "S105 1.46", "H136": "H137 0.99, Al75 1.70", "H137": "H136 0.99, O107 1.19"}, "bader_charges_e": {"Al75": 2.56, "O107": -1.33, "O108": -1.44, "H136": -0.6, "H137": 0.49}, "gap_eV": {"r²SCAN+rVV10": 4.37, "HSE06-D3(BJ)": 5.36}, "dipole_e_Å": -0.25}, {"state": "the path's end", "is": "a minimum", "energy_eV": 1.47, "lengths_Å": {"H137–O107": 1.04, "H136–Al75": 1.63, "H136–H137": 1.25, "O108–Al75": 3.88}, "bonded_neighbours_Å": {"Al75": "H136 1.63, O89 1.78, O79 1.89, O99 1.90, O77 1.91", "O107": "H137 1.04, S105 1.56", "O108": "S105 1.46", "H136": "Al75 1.63", "H137": "O107 1.04"}, "bader_charges_e": {"Al75": 2.54, "O107": -1.31, "O108": -1.42, "H136": -0.71, "H137": 0.59}, "gap_eV": {"r²SCAN+rVV10": 4.36, "HSE06-D3(BJ)": 5.37}, "dipole_e_Å": -0.33}, {"state": "the surface after the step", "is": "a minimum", "lengths_Å": {"H136–Al75": 1.6}, "bonded_neighbours_Å": {"Al75": "H136 1.60, O89 1.79, O99 1.91, O77 1.92, O79 1.98", "H136": "Al75 1.60"}, "bader_charges_e": {"Al75": 2.52, "H136": -0.77}, "gap_eV": {"r²SCAN+rVV10": 4.21, "HSE06-D3(BJ)": 5.09}, "band_edges_from_the_vacuum_eV": {"r²SCAN+rVV10": {"highest_filled": -6.16, "lowest_empty": -1.95}, "HSE06-D3(BJ)": {"highest_filled": -6.82, "lowest_empty": -1.73}}, "dipole_e_Å": -0.15}, {"state": "the leaving gas", "is": "a molecule of CH₄SO₃", "lengths_Å": {"H137–O107": 0.97}, "bonded_neighbours_Å": {"O107": "H137 0.97, S105 1.61", "O108": "S105 1.43", "H137": "O107 0.97"}, "bader_charges_e": {"O107": -1.24, "O108": -1.38, "H137": 0.62}, "homo_lumo_gap_eV": {"r²SCAN+rVV10": 7.47, "HSE06-D3(BJ)": 8.05}}], "vibrations_at_its_top": {"method": "r²SCAN+rVV10, harmonic, with imaginary wavenumbers written as negative", "moving_atoms": "CH5AlO3S", "zero_point_energy_less_the_reactants_eV": 0.11, "wavenumbers_per_cm": [3155, 3142, 3038, 2016, 1575, 1459, 1438, 1335, 1304, 1257, 1189, 1067, 993, 974, 952, 762, 624, 555, 535, 523, 473, 453, 347, 323, 314, 258, 254, 173, 90, 88, 73, 47, -212]}, "positions_Å": {"the saddle": "Al75 9.23 2.53 15.74; O77 9.65 0.74 15.15; O79 10.38 2.88 14.30; O89 8.59 4.17 15.45; O99 7.51 1.64 15.83; C104 11.51 5.36 18.00; S105 11.55 3.61 18.22; O106 12.69 3.25 19.01; O107 10.26 3.29 18.97; O108 11.46 3.01 16.89; H109 12.48 5.65 17.58; H110 11.36 5.82 18.98; H111 10.69 5.59 17.33; H136 9.09 2.31 17.42; H137 9.56 2.81 18.13", "the surface after the step": "Al75 9.28 2.52 15.84; O77 9.46 0.79 15.00; O79 10.55 2.87 14.36; O89 8.61 4.12 15.40; O99 7.63 1.66 16.33; H136 10.18 2.46 17.16"}, "notes_on_the_results": {"doubts": ["Another proposed path, which might be lower, came to nothing in DFT. The path has a hump, at which no saddle was found."]}}], "rates": {"about": "Rates are by transition-state theory, from each named method's energies on r²SCAN+rVV10's structures, with a value for each temperature. The spread is the range of the methods' logarithms. rev-vdW-DF2 and optB88-vdW are close kin, so their agreement shows little. Gases are ideal, with their translation, rigid rotation, symmetry number and spin. Calculated vibrations are r²SCAN+rVV10's harmonic ones, of the whole molecule and of the surface's light atoms that it engages. A small imaginary one counts as real, and any under 50 cm⁻¹ is raised to that. Every site is taken to cover 0.2 nm², to match the calculated one, to ignore its neighbours and to trap each molecule that strikes it while it's empty. Desorption follows from that by detailed balance. “At once” marks a constant over kT/h, about 10¹³ s⁻¹, where this theory fails and no spread is given. A reaction's rate is how fast an unreacted site is converted for good, if that were its only reaction. A layer's group that leaves as a molecule counts as lost only once it's in the gas. The rate includes the wait for a molecule, so it can't exceed the collisions, and methods that all reach that limit may still differ on the barrier. Tunnelling, other conformers and a weakly bound molecule's free gliding are left out, so the spread isn't the whole error. These are single steps on an ideal face, and not rates of growth.", "celsius": [150, 250, 350, 450], "gas_pressure_Pa": 10, "log10_collisions_with_a_site_per_second": [5.3, 5.2, 5.2, 5.1], "the_whole_molecule": {"vibrations": "calculated", "entropy_of_adsorption_J_per_mol_K_at_250_C_and_1_bar": -73, "desorption": {"log10_rate_constant_per_second": {"r²SCAN+rVV10": ["at once", "at once", 13.0, 13.0], "rev-vdW-DF2": ["at once", 12.9, 12.9, 12.9], "optB88-vdW": [12.7, 12.7, 12.7, 12.7], "HSE06-D3(BJ)": [12.8, 12.8, 12.8, 12.8], "ωB97M-V": [12.9, 12.9, 12.8, 12.8], "spread": [null, null, 0.3, 0.3]}}, "log10_share_of_sites_taken_if_it_did_not_react": {"r²SCAN+rVV10": [-7.9, -7.9, -7.8, -7.8], "rev-vdW-DF2": [-7.7, -7.7, -7.7, -7.7], "optB88-vdW": [-7.4, -7.5, -7.5, -7.5], "HSE06-D3(BJ)": [-7.5, -7.6, -7.6, -7.6], "ωB97M-V": [-7.6, -7.7, -7.7, -7.7], "spread": [0.5, 0.4, 0.3, 0.3]}}, "reactions": [{"equation": "CH₃O₃S* + H₂ → MeSO₃H + H*", "vibrations": "calculated", "over_its_transition_state_from_the_bound_molecule": {"log10_prefactor_per_second_at_250_C": 10.5, "arrhenius_activation_energy_eV_at_250_C": {"r²SCAN+rVV10": 2.09, "rev-vdW-DF2": 2.06, "optB88-vdW": 2.12, "HSE06-D3(BJ)": 2.15, "ωB97M-V": 2.18}, "log10_rate_constant_per_second": {"r²SCAN+rVV10": [-14.4, -9.7, -6.4, -4.1], "rev-vdW-DF2": [-14.1, -9.3, -6.2, -3.9], "optB88-vdW": [-14.8, -9.9, -6.7, -4.3], "HSE06-D3(BJ)": [-15.1, -10.2, -6.9, -4.5], "ωB97M-V": [-15.5, -10.5, -7.2, -4.7], "spread": [1.4, 1.2, 1.0, 0.8]}}, "log10_reverse_rate_constant_per_second": {"r²SCAN+rVV10": [6.7, 7.9, 8.7, 9.3], "rev-vdW-DF2": [7.0, 8.2, 8.9, 9.5], "optB88-vdW": [6.9, 8.1, 8.8, 9.4], "HSE06-D3(BJ)": [5.8, 7.1, 8.1, 8.8], "ωB97M-V": [6.2, 7.5, 8.3, 9.0], "spread": [1.2, 1.1, 0.8, 0.7]}, "desorption_of_its_by_product": {"log10_prefactor_per_second_at_250_C": 17.9, "arrhenius_activation_energy_eV_at_250_C": {"r²SCAN+rVV10": 1.16, "rev-vdW-DF2": 0.99, "optB88-vdW": 1.21, "HSE06-D3(BJ)": 1.26, "ωB97M-V": 1.19}, "log10_rate_constant_per_second": {"r²SCAN+rVV10": [4.1, 6.8, 8.5, 9.8], "rev-vdW-DF2": [6.1, 8.4, 9.9, 11.0], "optB88-vdW": [3.5, 6.3, 8.2, 9.5], "HSE06-D3(BJ)": [3.0, 5.8, 7.8, 9.1], "ωB97M-V": [3.7, 6.5, 8.3, 9.6], "spread": [3.1, 2.6, 2.1, 1.9]}}, "log10_chance_that_a_colliding_molecule_reacts_before_it_leaves": {"r²SCAN+rVV10": [-30.2, -23.9, -19.9, -17.2], "rev-vdW-DF2": [-28.0, -22.5, -19.1, -16.8], "optB88-vdW": [-30.8, -24.4, -20.1, -17.3], "HSE06-D3(BJ)": [-30.7, -24.3, -20.1, -17.4], "ωB97M-V": [-30.8, -24.4, -20.3, -17.6], "spread": [2.8, 1.9, 1.2, 0.8]}, "log10_rate_per_site_per_second": {"r²SCAN+rVV10": [-24.9, -18.7, -14.7, -12.1], "rev-vdW-DF2": [-22.8, -17.3, -14.0, -11.6], "optB88-vdW": [-25.5, -19.2, -15.0, -12.1], "HSE06-D3(BJ)": [-25.4, -19.1, -15.0, -12.3], "ωB97M-V": [-25.5, -19.2, -15.2, -12.5], "spread": [2.7, 1.9, 1.2, 0.9]}}]}, "notes_on_the_results": {"doubts": ["The layer is crowded, in that its weakest molecule gains 0.7 eV less than a lone one in r²SCAN+rVV10. Any one molecule's loss can relieve that, so a fast loss may only thin the layer."]}, "run_times": ["r²SCAN+rVV10 relaxation, with the learned potential PET-MAD choosing the steps, 6 runs (128 to 137 atoms): 36 to 174 s each on 16 vCPUs (AMD EPYC, Intel Xeon).", "r²SCAN+rVV10 single point, with a search for lower electronic states, 9 runs (128 to 137 atoms): 44 to 129 s each on 16 vCPUs (AMD EPYC, Intel Xeon).", "r²SCAN+rVV10 relaxation of a molecule in the DFT code, with the learned potential PET-MAD choosing the steps, 2 runs (2 to 9 atoms): 13 to 53 s each on 8 vCPUs (AMD EPYC, Intel Xeon).", "r²SCAN+rVV10 single point of a molecule in the DFT code, with a search for lower electronic states, 2 runs (2 to 9 atoms): 18 to 41 s each on 8 vCPUs (AMD EPYC, Intel Xeon).", "search for the step's paths with the learned potential PET-MAD and D3(BJ) (137 atoms): 5,833 s on 32 vCPUs (Intel Xeon).", "r²SCAN+rVV10 search for saddles and their ends in the DFT code, with the learned potential PET-MAD choosing the steps (137 atoms): 2,709 s on 16 vCPUs (AMD EPYC).", "anneals by molecular dynamics, and relaxations with a learned potential, and not DFT (128 atoms): 66 s on one shared H100.", "rev-vdW-DF2 single point of a molecule in the DFT code, with a search for lower electronic states, 2 runs (2 to 9 atoms): 10 to 40 s each on 8 vCPUs (AMD EPYC, Intel Xeon).", "optB88-vdW single point of a molecule in the DFT code, with a search for lower electronic states, 2 runs (2 to 9 atoms): 10 to 40 s each on 8 vCPUs (AMD EPYC, Intel Xeon).", "HSE06-D3(BJ) single point of a molecule in the DFT code, with a search for lower electronic states, 2 runs (2 to 9 atoms): 9 to 48 s each on 8 vCPUs (AMD EPYC, Intel Xeon).", "ωB97M-V single point of a molecule in the DFT code, with a search for lower electronic states, 2 runs (2 to 9 atoms): 25 to 107 s each on 8 vCPUs (AMD EPYC, Intel Xeon).", "rev-vdW-DF2 single point, with a search for lower electronic states (135 atoms): 124 s on 16 vCPUs (Intel Xeon).", "optB88-vdW single point, with a search for lower electronic states (135 atoms): 139 s on 16 vCPUs (Intel Xeon).", "HSE06-D3(BJ) single point, with a search for lower electronic states (135 atoms): 18 s on one H100.", "ωB97M-V single point, with a search for lower electronic states (135 atoms): 26 s on one H100.", "rev-vdW-DF2 single points on 4 structures in the DFT code, with a search for lower electronic states (137 atoms): 179 s on 16 vCPUs (AMD EPYC).", "optB88-vdW single points on 4 structures in the DFT code, with a search for lower electronic states (137 atoms): 391 s on 16 vCPUs (Intel Xeon).", "HSE06-D3(BJ) single points on 4 structures in the DFT code, with a search for lower electronic states (137 atoms): 66 s on one H100.", "ωB97M-V single points on 4 structures in the DFT code, with a search for lower electronic states (137 atoms): 114 s on one H100.", "r²SCAN+rVV10 force constants by finite differences in the DFT code, 7 runs (128 to 137 atoms): 63 to 2,526 s each on 16 vCPUs (AMD EPYC, Intel Xeon).", "r²SCAN+rVV10 force constants by finite differences in the DFT code, 2 runs (2 to 9 atoms): 25 to 406 s each on 8 vCPUs (AMD EPYC, Intel Xeon)."]}